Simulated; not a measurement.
{"formula": "V2SiO4", "space_group": "Pnma", "property": "effective masses", "method": {"name": "r²SCAN+U without spin–orbit coupling or phonons, as the bare bands' conductivity masses, averaged over each edge's carriers at 300 K", "program": "The DFT code and BoltzTraP2 26.3.1"}, "notes": ["A carrier's mass is the harmonic mean over directions.", "The distance to the next band is the least at one k-point, among the states within 0.1 eV of the edge.", "The moments are held in their order, which a real crystal may have lost at 300 K. Another order, even of nearly the same energy, can halve or double a heavy mass.", "Values are capped at 50 mₑ. A heavier mass is only rough, and the interpolation's noise can make it far too light.", "These masses can depend strongly on the U, and with the same U two codes differed by a quarter in one of our tests. Real carriers in such a crystal may hop as small polarons, which are left out.", "Coordinates of k are in the reciprocal axes of the conventional cell.", "The remaining notes are on the crystal's structure and ground state.", "A non-collinear magnetic order, of which none was calculated, may be lower.", "In our tests on oxides, the gap in r²SCAN with a U missed measured ones by 0.5 eV on average, and was about as often too wide as too narrow.", "r²SCAN+U can choose the wrong magnetic order, or give one to a crystal that really has none."], "caution": "Some of these results are doubtful; see the notes after them.", "values": {"electron_mass_mₑ": 0.51, "electron_masses_by_direction_mₑ": {"along c": 0.5, "along b": 0.51, "along a": 0.52}, "electron_density_of_states_mass_mₑ": 0.5, "effective_density_of_conduction_states_at_300_K_per_cm3": 8.8e+18, "conduction_bottom_at": "Γ", "distance_to_the_next_conduction_band_of_its_spin_eV": 0.95, "hole_mass_mₑ": 12, "hole_masses_by_direction_mₑ": {"along b": 7.2, "along c": 8.3, "along a": "over 50"}, "hole_density_of_states_mass_mₑ": 8.8, "effective_density_of_valence_states_at_300_K_per_cm3": 6.5e+20, "valence_top_at": "zone-boundary point k = (0, 0.5, 0)", "distance_to_the_next_valence_band_of_its_spin_eV": 0.0}, "structure": {"cell": {"a": 10.484, "b": 6.075, "c": 4.862}, "sites": [["V", "4a", 0, 0, 0], ["V", "4c", 0.2274, 0.25, 0.494], ["Si", "4c", 0.4053, 0.25, 0.928], ["O", "4c", 0.05, 0.25, 0.7067], ["O", "4c", 0.405, 0.25, 0.2605], ["O", "8d", 0.1614, 0.5363, 0.2786]], "relaxed_in": "r²SCAN+U (U = 1 eV on V)", "starting_structure": "a calculated one from the Alexandria database"}, "ground_state": {"method": "r²SCAN+U", "program": "dft", "energy_above_hull_meV_per_atom": 26, "magnetic_order": "antiferromagnetic", "kind_of_order_is_decided_in_this_method": false}, "notes_on_the_results": {"notes": ["Holes, whose edge lies at the zone-boundary point k = (0, 0.5, 0): 7.22 mₑ along b, 8.26 along c and 1600 along a, with a harmonic mean of 11.5. Their density-of-states mass, with all bands and valleys, is 8.80 mₑ. At the edge's own wavevector, the next band of its spin lies 0.09 eV lower. Among the states within 0.1 eV of the edge, that vertical distance falls to zero.", "The remaining notes are on the crystal's structure and ground state.", "The crystal lies 26 meV per atom above another structure of this formula, one from the Materials Project in space group Fd-3m.", "The magnetic order is undecided, since the lowest states are too close to rank with confidence.", "In its magnetic order, a distortion shifts atoms by up to 0.03 Å, which is averaged out in the structure that is given."], "on_the_method": {"known_error": "We have no test on magnets or on bands as narrow as its holes', whose masses depend strongly on the functional and the U, and whose real carriers often hop as small polarons."}}, "run_times": {"this_property": ["r²SCAN+U single point with band energies, 5 runs (28 atoms, 120 k-points, spin-polarised): from 87 s (bands at 56 k-points) to 8.1 min (bands at 320 k-points) on 16 vCPUs, summing to 21 min.", "BoltzTraP2, band interpolation and Boltzmann transport (28 atoms, 14 bands, 361 irreducible k-points): 6 s on 4 vCPUs (Intel Xeon).", "Together these used 5.7 vCPU-hours."]}}